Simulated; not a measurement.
{"formula": "CaNbO3", "space_group": "R3c", "property": "Bader charges", "method": {"name": "r²SCAN, with Bader's analysis of the density", "program": "our DFT code", "known_error": "In our tests on over 100 crystals, our DFT code's and VASP's mean charges of an element differed by 0.01 e in the median, and by about 0.3 e at most, in perchlorates, where our DFT code's match a calculation with all the electrons."}, "notes": ["A Bader charge is not an oxidation state: in a salt it's usually smaller, and in an alloy it also counts how the atoms share the space.", "Our own script averages the atoms' charges, and gives any maximum of the density on a bond between two like atoms of a non-metal or metalloid to those atoms.", "Electrons between the atoms, as in an electride, count as an atom's unless the density has a maximum there.", "The remaining notes are on the crystal's structure and ground state.", "Without a U, r²SCAN can turn an insulating oxide or halide with moments into a metal.", "r²SCAN can give a metal moments that are too large, or that the real one lacks, and can choose the wrong order."], "caution": "The crystal's structure or ground state is in some doubt; see the notes after the results.", "values": {"mean_charges_e": {"Ca": 1.61, "Nb": 2.48, "O": -1.36}, "mean_basin_volumes_Å3": {"Ca": 12.2, "Nb": 9.9, "O": 13.3}}, "structure": {"cell": {"a": 5.6, "c": 13.708}, "sites": [["Ca", "6a", 0, 0, 0], ["Nb", "6a", 0, 0, 0.2358], ["O", "18b", 0.0898, 0.3376, 0.3162]], "relaxed_in": "r²SCAN", "starting_structure": "a calculated one from the Open Quantum Materials Database"}, "ground_state": {"method": "r²SCAN", "program": "our DFT code", "energy_above_hull_meV_per_atom": 84, "magnetic_order": "ferromagnetic", "kind_of_order_is_decided_in_this_method": false}, "notes_on_the_results": {"notes": ["The remaining notes are on the crystal's structure and ground state.", "Another structure of this formula, one from the Materials Project in space group Pnma, lies 23 meV per atom below the crystal.", "The magnetic order is undecided, since a rougher run with opposed spins, which are slight within the atomic spheres, ended near or below parallel spins and wasn't followed up."]}, "run_times": {"this_property": ["Our DFT code, r²SCAN single point with Bader charges (10 atoms, 9×9×9 k-mesh, spin-polarised): 27 s on 16 vCPUs (AMD EPYC)."]}}